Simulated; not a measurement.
{"formula": "K4U3MoO12", "space_group": "I4/mmm", "property": "electric field gradients and quadrupole couplings", "method": {"name": "r²SCAN+U (U = 1 eV on uranium and 2.7 eV on Mo)", "program": "dft", "known_error": "In our tests on 74 crystals, none a known magnet or with a U, 83 quadrupole couplings lay typically 10% from the measured ones, but small ones can be far off, and in four salts with nearly degenerate d orbitals Fe's Mössbauer splittings were mostly 1.6 to 3 times too large."}, "notes": ["The gradients are for atoms at rest. Vzz is the tensor's principal value of largest size. A coupling is the size of eQVzz/h, for the isotope's tabulated quadrupole moment Q (Stone, IAEA, INDC(NDS)-0833, 2021). A site's number counts its element's sites in the structure's order.", "Spin–orbit coupling is left out, which can move the gradients at and beside U. In our tests it moved some heavy elements' by next to nothing, and Bi's in Bi₂Se₃ by over half.", "The gradients are those of the magnetic state, whose order, uneven filling of the orbitals or slight distortion can give a site a gradient or an asymmetry that the structure's symmetry forbids. Where it makes a site's atoms differ, the largest is given. An NQR line leaves out the hyperfine field of that order, which would split it.", "The remaining notes are on the crystal's structure and ground state.", "The ground state's moments on uranium are the spins alone, without the orbital moments that spin–orbit coupling brings. The real moments on uranium, and their order, may be quite different, or they may vanish.", "The gap in r²SCAN+U may be too narrow, but a U on Mo or W can also open a gap in a crystal that is really a metal.", "r²SCAN+U can choose the wrong magnetic order, or give one to a crystal that really has none.", "With a U, an order of the d orbitals can distort a crystal far more than it really does."], "caution": "The crystal's structure or ground state is in some doubt; see the notes after the results.", "structure": {"cell": {"a": 8.465, "c": 8.477}, "sites": [["K", "8f", 0.25, 0.25, 0.25], ["U", "2a", 0, 0, 0], ["U", "4c", 0, 0.5, 0], ["Mo", "2b", 0, 0, 0.5], ["O", "4d", 0, 0.5, 0.25], ["O", "4e", 0, 0, 0.2445], ["O", "8i", 0.2568, 0, 0], ["O", "8j", 0.2421, 0.5, 0]], "relaxed_in": "r²SCAN+U (U = 1 eV on uranium and 2.7 eV on Mo)", "starting_structure": "a calculated one from the Alexandria database"}, "values": {"sites": {"K": {"Vzz_1e21_V_per_m2": -0.74, "asymmetry": 0.1, "Vzz_axis": "at 29° to its shortest bond (to O)", "isotope": "39K", "quadrupole_coupling_size_MHz": 1.08, "highest_NQR_line_MHz": 0.54}, "U1": {"Vzz_1e21_V_per_m2": null}, "U2": {"Vzz_1e21_V_per_m2": null}, "Mo": {"Vzz_1e21_V_per_m2": -3.23, "asymmetry": 0.0, "isotope": "95Mo", "quadrupole_coupling_size_MHz": 1.72, "highest_NQR_line_MHz": 0.516}, "O1": {"Vzz_1e21_V_per_m2": 2.48, "asymmetry": 0.0, "isotope": "17O", "quadrupole_coupling_size_MHz": 1.53, "highest_NQR_line_MHz": 0.46}, "O2": {"Vzz_1e21_V_per_m2": 3.43, "asymmetry": 0.0, "isotope": "17O", "quadrupole_coupling_size_MHz": 2.12, "highest_NQR_line_MHz": 0.636}, "O3": {"Vzz_1e21_V_per_m2": 2.02, "asymmetry": 0.05, "isotope": "17O", "quadrupole_coupling_size_MHz": 1.25, "highest_NQR_line_MHz": 0.375}, "O4": {"Vzz_1e21_V_per_m2": 4.07, "asymmetry": 0.14, "isotope": "17O", "quadrupole_coupling_size_MHz": 2.52, "highest_NQR_line_MHz": 0.753}}}, "ground_state": {"method": "r²SCAN+U", "program": "dft", "energy_above_hull_meV_per_atom": 76, "magnetic_order": "ferromagnetic", "kind_of_order_is_decided_in_this_method": false}, "notes_on_the_results": {"notes": ["In 10²¹ V/m², Vzz comes out as −7.35 (asymmetry 0.00) at U1 and +5.61 (asymmetry 0.12) at U2. That isn't given as a value, since the f shell may be partly filled, and this calculation can't be relied on for which of its orbitals are filled.", "Among the atoms of K, Vzz lies along 4 different directions.", "The remaining notes are on the crystal's structure and ground state.", "The crystal's relaxation began in space group Im-3m with 20 atoms in the primitive cell, and didn't keep that symmetry.", "The magnetic order is undecided, since the lowest states are too close to rank with confidence.", "The electrons with a U may settle in several states, and this is the lowest that a search found in this cell."]}, "run_times": {"this_property": ["r²SCAN+U single point with electric field gradients (20 atoms, 192 k-points, spin-polarised): 36 s on 16 vCPUs (AMD EPYC)."]}}